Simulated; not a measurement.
{"formula": "InGaS3", "space_group": "Cmc2_1", "property": "point defect", "of": {"defect": "interstitial H"}, "method": {"name": "HSE06 supercell at one k-point, with the atoms held where r²SCAN+rVV10 left them after a search in PBEsol, and corrected for its size", "program": "VASP 6.6.1, with our DFT code for the band gap and the permittivities, and pydefect 0.10.1 for the correction", "known_error": "This sort of defect wasn't checked systematically, but donors' levels deeper than 0.1 eV were 0.3 eV from measured ones on average, and anion vacancies' 0.5 eV."}, "notes": ["Charges from +1 to −1 were calculated, in a supercell of 50 atoms whose images lie 9.7 Å apart. There, at one mean-value k-point, away from Γ, VASP relaxed eleven defect structures with PBEsol, and then, with r²SCAN+rVV10, the best at each charge that the defect held. A relaxation stops, often at its first step in the second functional, once it is predicted to gain under 4 meV more in the first or 8 meV in the second, and that gain is counted. One that runs out of steps may have up to 50 meV left. The size correction (after Kumagai and Oba) uses a static permittivity of 6.7 to 12.6 by axis.", "Only its likeliest places were calculated, so a lower one may have been missed. Only the nearest neighbours are listed, so longer bonds may be left out.", "The remaining notes are on the crystal's structure and ground state.", "The gap in r²SCAN+rVV10 is typically 20 to 30% too narrow, by our tests."], "caution": "Some of these results are doubtful; see the notes after them.", "values": {"host_band_gap_eV": 2.77, "stable_charges": null, "transition_levels": [{"charges": "+1/-1", "above_valence_band_eV": null, "below_conduction_band_eV": null}]}, "structure": {"cell": {"a": 3.763, "b": 19.235, "c": 6.157}, "sites": [["In", "4a", 0, 0.1667, 0], ["Ga", "4a", 0, 0.3856, 0.0555], ["S", "4a", 0, 0.0646, 0.7064], ["S", "4a", 0, 0.2797, 0.2402], ["S", "4a", 0, 0.3969, 0.6948]], "relaxed_in": "r²SCAN+rVV10", "starting_structure": "a calculated one from the Materials Project"}, "ground_state": {"method": "r²SCAN+rVV10", "program": "our DFT code", "energy_above_hull_meV_per_atom": 0, "magnetic_order": "none"}, "notes_on_the_results": {"notes": ["VASP then ran HSE06 on four of the defect's structures and on the perfect cell, with the atoms held. Those are the states that were stable in r²SCAN or might become so, and the hybrid hasn't tested any other charge. The valence-band top is the perfect cell's highest level, moved by r²SCAN's step from its k-point to the true top, and the gap of 2.8 eV is HSE06's by our DFT code.", "As the Fermi level rises through the gap, the defect's charge seems to go from +1 to −1. (+1/−1) isn't settled: at a charge of 0, the study in r²SCAN, with self-interaction taken out, traps its electron, and the hybrid binds it less than that study does, and by under 0.6 eV if at all, on a structure from that study. Whatever that state's energy, the charges +1 and −1 cross 2.53 eV above the valence-band top and 0.24 eV below the conduction-band bottom, so the donor level is at least that deep. The charge of −1 may not be stable at all, since the state at a charge of 0 may lie lower.", "Counting from the valence-band top, the study from r²SCAN+rVV10's energies, in the same gap, has (+1/0) at 2.32 eV; (0/−1) unsettled at 2.52 eV. That study's energy at a charge of 0 isn't plain r²SCAN's, whose self-interaction tends to spread a carrier. The trapped electron's energy is taken from its orbital, as calculated in the same structure without that carrier. Not all of that study's levels are settled.", "At a charge of +1, it has 1 S at 1.33 Å. At a charge of −1, it has 1 Ga at 1.64 Å.", "With self-interaction taken out, the study in r²SCAN traps an electron 0.45 eV from the conduction-band bottom, at a charge of 0. Methods can differ by half an eV or more on such a carrier, even on one structure.", "These further numbers aren't settled. A state at a charge of 0 isn't counted, since a carrier is bound less than in r²SCAN with its self-interaction taken out. If it is counted, then by HSE06's own states, at +1, 0 and −1, the metastable (+1/0) lies 0.14 eV below the conduction-band bottom.", "HSE06 often makes so wide a gap too narrow, by a few tenths of an eV or, in the widest, by over 2 eV, so levels may lie further from one edge or both than is given, and one just inside the true gap may be missed."]}, "run_times": {"this_property": ["Our DFT code, r²SCAN single point, 2 runs (10 atoms): 9 s (40 k-points) and 22 s (200 k-points) on 4 vCPUs (AMD EPYC).", "Our DFT code, r²SCAN single point with band energies, 3 runs (10 atoms): from 12 s (40 k-points, bands at 14 k-points) to 25 s (40 k-points, bands at 63 k-points) on 4 vCPUs (AMD EPYC), summing to 50 s.", "Our DFT code, HSE06 single point with band energies (10 atoms, 48 k-points, bands at 4 k-points): 66 s on 16 vCPUs (AMD EPYC).", "Our DFT code, r²SCAN DFPT Γ-point phonons, permittivity and Born charges with their ground state (10 atoms, 60 k-points, further k-points of its own for the field's response): 38 s on 16 vCPUs (AMD EPYC).", "pydefect, finite-size charge corrections, 20 runs: 2 to 3 s each on 4 vCPUs (AMD EPYC), summing to 44 s.", "Its runs, timed or not, include those on the perfect crystal, and the semilocal search for the defect's structures."]}}